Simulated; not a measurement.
{"formula": "YHf4Ir5", "space_group": "P4/mmm", "property": "Mössbauer parameters", "of": {"nucleus": "193Ir"}, "method": {"name": "r²SCAN", "program": "dft", "known_error": "These runs use's own PAW data, which differ from the ground state's."}, "notes": ["Spin–orbit coupling is left out, which can move the gradients at and beside Hf and Ir. In our tests it moved some heavy elements' by next to nothing, and Bi's in Bi₂Se₃ by over half."], "structure": {"cell": {"a": 3.269, "c": 16.931}, "sites": [["Y", "1a", 0, 0, 0], ["Hf", "2g", 0, 0, 0.2102], ["Hf", "2g", 0, 0, 0.4046], ["Ir", "1d", 0.5, 0.5, 0.5], ["Ir", "2h", 0.5, 0.5, 0.1243], ["Ir", "2h", 0.5, 0.5, 0.3123]], "relaxed_in": "r²SCAN", "starting_structure": "a calculated one from the Alexandria database"}, "values": {"sites": {"Ir1": {"isomer_shift_mm_per_s": 1.35, "quadrupole_splitting_mm_per_s": -0.8, "Vzz_1e21_V_per_m2": -5.19, "asymmetry": 0, "Vzz_axis": "along c"}, "Ir2": {"isomer_shift_mm_per_s": 1.22, "quadrupole_splitting_mm_per_s": -2.42, "Vzz_1e21_V_per_m2": -15.7, "asymmetry": 0, "Vzz_axis": "along c"}, "Ir3": {"isomer_shift_mm_per_s": 1.26, "quadrupole_splitting_mm_per_s": -1.14, "Vzz_1e21_V_per_m2": -7.41, "asymmetry": 0, "Vzz_axis": "along c"}}, "mean_isomer_shift_mm_per_s": 1.26}, "ground_state": {"method": "r²SCAN", "program": "dft", "energy_above_hull_meV_per_atom": 51, "magnetic_order": "none"}, "notes_on_the_results": {"notes": ["The parameters are for atoms at rest. Velocities are for the γ ray of 73 keV. The splitting has the sign of eQVzz, for the ground level's tabulated quadrupole moment Q of +751 mb (Stone, IAEA, INDC(NDS)-0833, 2021). A site's number counts its element's sites in the structure's order.", "By Löwdin's projections in the DFT code, Ir1's d orbitals hold 8.01 electrons, and dxy + dx²−y² − (dxz + dyz)/2 − dz² is +0.06, with z along the axis of Vzz; Ir2's d orbitals hold 8.05 electrons, and dxy + dx²−y² − (dxz + dyz)/2 − dz² is −0.14, with z along the axis of Vzz; Ir3's d orbitals hold 8.02 electrons, and dxy + dx²−y² − (dxz + dyz)/2 − dz² is +0.04, with z along the axis of Vzz. These counts move charge from anions to cations, so they compare only between sites with like neighbours, and to about 0.03 electron. A positive imbalance makes Vzz more positive, but uneven p orbitals, which aren't counted, often outweigh it.", "The isomer shift is against Ir metal, from the density at the nucleus by a straight line that is fitted to the measured shifts of 7 sites. So few sites make the known error itself unsure, and five of them are complex ions, which we calculated in salts of our own choice."]}, "run_times": {"this_property": ["r²SCAN single point with electric field gradients (10 atoms, 2,166 k-points): 1.9 min on 4 vCPUs (Intel Xeon).", "r²SCAN single point with electric field gradients on a coarser k-mesh as a check (10 atoms, 1,024 k-points): 97 s on 4 vCPUs (Intel Xeon).", "r²SCAN single point (10 atoms, 484 k-points): 27 s on 4 vCPUs (AMD EPYC).", "Together these used 16 vCPU-minutes."]}}